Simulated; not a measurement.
{"film": "Rh", "face": "Rh(111)", "precursor": "Rh(EtCp)(chd)", "co_reactants": ["NH3", "H2"], "abbreviations": {"EtCpH": "1-ethylcyclopentadiene, C7H10", "EtCp": "ethylcyclopentadienyl, C7H9", "chd": "1,3-cyclohexadiene, C6H8", "C6H6": "benzene, C6H6"}, "about": "A calculated cycle of thermal atomic layer deposition (ALD), in growth on one face of the film itself, so it says nothing of nucleation on another material. Its values are calculated, and use a measurement only where they say so. The precursor and the process may never have been tried, and volatility wasn't calculated. * marks an adsorbed species, (g) a gas and (s) a solid. Formulas show which atoms are joined, and no multiple bonds.", "caveat": "In rev-vdW-DF2's tests of this slab with Cl, CO and an adatom, a finer k-mesh than the energies' moved an energy of adsorption by up to 0.01 eV (0.6%), a wider cell (where the site was the same) by 0.04 eV (2.1%), and more held layers by 0.06 eV (3.0%), where the percentages are of those energies' mean size. The clean slab has no moment in rev-vdW-DF2, but r²SCAN+rVV10 has a magnetic state that is 3 meV an atom lower, which isn't used.", "series": ["Thermal ALD on Rh(111) with NH3 and then H2, in which the metal's precursor changes", "Thermal ALD on Rh(111) from Rh(EtCp)(chd), in which the co-reactant changes", "Thermal ALD from Rh(EtCp)(chd) and NH3 and then H2, in which the film or its face changes"], "conditions": "Rh(EtCp)(chd) at 10 Pa for 2 s, then NH3 at 100 Pa for 10 s, then H2 at 100 Pa for 10 s, each followed by 5 s in vacuum.", "method": {"slab": "The slab was cut from the crystal at rev-vdW-DF2's lattice (a = 3.811 Å), and is 6.6 Å thick, with its lowest 50% of atoms held.", "dft": "Plane-wave PAW DFT in our DFT code. Each adsorbed fragment and each step was calculated alone on a slab about 11 to 14 Å wide. Learned potentials proposed poses and paths, and rev-vdW-DF2 gave the structures and the adsorbates' harmonic vibrations. r²SCAN+rVV10, optB88-vdW and RPBE are single points on those. optB88-vdW is close kin to rev-vdW-DF2, so their agreement shows little. RPBE has no dispersion, and can leave a molecule unbound on those structures, which acts as a false barrier to its landing, so its kinetics means little for bulky precursors.", "network": "The steps were listed by rule: the loss of each ligand, the scissions of small fragments, chosen transfers of H and of ligands, and the ways to volatile products. A step outside that list may be faster. A metal complex or silane that any of our cycles doses is taken only in the pose in which it lands, even where a step makes it on the face. Some have a form that is lower by 0.2 to about 2 eV, so such a step can be far too slow. A larger ligand breaks down only by the one or two routes that a rough search with the learned potential PET-MAD found easiest, and takes H in one order. That choice matters: for one Ru precursor, adding other cycles' carbon fragments cut the growth 7 to 600 times, and the precursor's own deposition thousands of times.", "rates": "Harmonic transition-state theory, on the adsorbates' own modes less a saddle's lowest, with those under 50 cm⁻¹ raised to that, and ideal gases with their full entropy. There's no tunnelling, and equivalent paths count once. Diffusion and a molecule's landing in its adsorbed state are assumed to have no barrier. An atom joins or leaves a solid, with no barrier, as a bare adatom. On a flat face a lone one usually lies well above the solid, so the last ligand may leave more easily at a real step or island. A metal atom can also do so with one of the face's O, as at a kink, and in a further run with one halogen. Either can give etching, which may or may not be real. Where DFT's layers of a compound film's own elements, or of Al or Zn, gather into islands, atoms also pass straight between those and the solids, which can speed etching as well as growth, though a step's values are a lone adatom's. Other atoms first have to leave theirs.", "simulation": "Our own mean-field rate equations, with 15 sites a nm² and nothing fitted to measurements, ran from the clean face for up to 100 cycles. Residues can go on building up for thousands, so even a growth that isn't marked as still changing may later fall, or stop. By-products never return, one with a metal, Si or B but no C or H leaves no faster than its vapour pressure in that functional allows (where it isn't also a reactant, and the calculated solids and 100 Pa of O2 can make it up; RPBE's is often many powers of ten above the others', and can give false etching), and the face keeps its structure. In a cycle, residues stay on top and block the face, and a solid that their chemical potentials favour is only noted. The precursor was also run by itself, on the steps that all its cycles on this face share, and once more with its metal's carbides, nitrides, oxides and phosphides free to grow and one atomic layer of the film within reach. Any carbon of its own can also become graphite, with no barrier, in a third such run, and in no other. In those three its own O, and its N except on a nitride, are crowded as its other fragments are. No other solid has a surface of its own, so the model can miss the growth of an oxide that ends a real window. The cycles ended sooner only where they repeated exactly, or were very slow to integrate. Any others are marked as still changing if their deposit varied by over 5% plus 0.005 atoms a nm² in the last 30, unless they swing. A swing's mean can depend on the time steps. Bare foreign adatoms that are under 1e-20 a site name no solid, unless the face also holds islands of them, or bare carbon chains.", "crowding": "A fragment's binding weakens as in DFT's layers of it, or of one with the same two or more atoms other than H, and steeply beyond the densest, which a small cell can make too sharp for a large ligand. Any other, and NH3, is raised by the layer's spreading pressure times its van der Waals footprint, and if it's volatile by at most its binding. Any attraction in DFT's layers is left out, unless single atoms gather into islands. A gas with a calculated vapour pressure counts as volatile above 1e-4 Pa, a sharp switch that can itself start or stop the growth. Only this cycle's own layers lend their curves, so another cycle on this face may crowd the same fragment differently. A molecule that may lie on top of the layer takes almost no room, so one that evaporates slowly can pile up past a layer. A metal complex's saddle is raised as its reactants are, and any other by the mean of its two sides. There are no hydrogen bonds between unlike species, so NH3 and H2O are hindered too much. In 5678 of our rev-vdW-DF2 calculations of a fragment or a saddle in a layer of another, made after this rule was chosen, the mean rise was 0.52 eV, and 0.80 eV by this rule, whose mean error was 0.50 eV (77% of the rises' mean size). 40% of those layers were of O, CO, Cl or F, and 75% on pure metals. A full layer can jam, since a step's products need their whole size in it, which can give a false lack of growth. Growth can be very sensitive to those sizes: making one residue 7% smaller cut one cycle's a hundredfold, and giving fragments that differ only in H their own sizes, in place of one, moved some onsets by over 200 K, in several functionals alike. The model also assumes that H crowds only H, that bare metal atoms crowd only each other, that a co-reactant's own O, N, halogen, Si, B, Al or Zn species crowd only each other (but for O beside a halide or oxide precursor), and that all the rest crowd each other. In DFT's layers those groups do crowd each other. The assumption stands in for a real layer's defects and for reactions on top of it, so the groups' amounts can add up to more than a real face holds. One further run has a single group. Where a layer was calculated in two cells, and its lone fragment binds more strongly in the wider one than in the narrower, that gain is left out, as is any smaller repulsion."}, "checks_against_measurements": ["This model missed our pass mark against published processes (70% of each outcome right, and temperatures within 50 K, better than guessing their median and 75% in order). So did an earlier version, whose cases guided its changes. It ran at its own doses, on flat faces, and is fitted to no case, but wasn't built blind to any. Growth counted, self-limited or not, at any temperature that the paper tried, unless one foreign solid stayed favoured. The figures are rev-vdW-DF2's. Its new cases are too few for a pass. Of 6 processes that grew the metal, it grew it in 3, but all of those are just old cases with one more dose. In 6 that grew an oxide or a nitride, it grew no metal, but nothing else either. For 7 precursors, its temperatures of decomposition were a mean 219 K from the published ones (42% of the absolute temperature; +162 K with its sign), or 120 K (23%; +40 K) if their carbon can become graphite, against 85 K for guessing their median. Many of the published ones are only upper bounds, and one is disputed. On the old cases, which are no test of the changes, it grew the metal in 19 of the 24 that did (RPBE in 4, and rev-vdW-DF2 in 2 if every adsorbate crowds every other), and wrongly in 3 of the 11 that didn't. It was off by 78 K (16%; +58 K) in 18 lowest reported temperatures of growth, against 47 K for guessing, and by 267 K (50%; +255 K) in 8 of decomposition, or 126 K (24%; +37 K) with graphite, against 86 K. Temperatures outside 50 to 650 °C count as those ends, and without graphite 9 of the 15 precursors didn't decompose below 650 °C. Most of the processes that grew the metal burn the ligands of Ru, Rh or Ir, and none confirms the model's growth from a chloride, or of a silicide or an aluminide.", "Against the tabulated enthalpies of 26 whole reactions of 12 precursors (halides, carbonyls and RuO₄), for each molecule of precursor, the mean absolute error was 1.57 eV (47% of the mean size) in rev-vdW-DF2, 1.59 (47%) in r²SCAN+rVV10, 1.94 (57%) in optB88-vdW and 1.76 (52%) in RPBE. Every one was too far uphill in every method, so the methods' spread doesn't show this error. VASP repeated three of them in all but RPBE, and was a further 0.05 to 0.36 eV uphill (2% to 13% of the error). In rev-vdW-DF2, 93 differences between them of over 0.3 eV (5.1 on average) were 15% off, and 95% had the right sign. So rev-vdW-DF2 missed our pass mark (0.5 eV and 15%). For 3 that burn two precursors' ligands, the mean absolute error was 5.53 eV (8.9% of the mean size) in rev-vdW-DF2, 4.46 (7.1%) in r²SCAN+rVV10, 5.67 (9.1%) in optB88-vdW and 4.88 (7.8%) in RPBE. So rev-vdW-DF2 missed our pass mark (the same).", "Against 15 barriers of small molecules on Ru, Rh, Ir and NiAl, derived from measurements (three are those of functionals that match molecular beams, one of them RPBE), the mean absolute error was 0.41 eV (46% of the mean size) in rev-vdW-DF2, 0.50 (55%) in r²SCAN+rVV10, 0.35 (39%) in optB88-vdW and 0.16 (18%) in RPBE. On average rev-vdW-DF2 put the 7 from the gas 0.56 eV (77%) too low, the 5 splittings on the surface 0.29 eV (31%) too low and the 3 recombinations 0.28 eV (22%) too high. In rev-vdW-DF2, 29 differences between them of over 0.2 eV (0.87 on average) were 58% off, and 86% had the right sign. So rev-vdW-DF2 missed our pass mark (0.2 eV and 25%, with differences under 50% off and 85% right in sign). RPBE met it. Trends between faces are barely tested. No measured case had a halogen, a precursor or a large ligand, or was on Mo or a silicide.", "Against 9 binding energies of H, O and small molecules on Ru, Rh and Ir, derived from measurements, the mean absolute error was 0.33 eV (29% of the mean size) in rev-vdW-DF2, 0.49 (43%) in r²SCAN+rVV10, 0.33 (29%) in optB88-vdW and 0.29 (25%) in RPBE. In rev-vdW-DF2, all of them were too strong. RPBE's error is mostly that of NH₃ and two alkanes, which it binds too weakly or not at all. In rev-vdW-DF2, 7 differences between them of over 0.2 eV (0.61 on average) were 25% off, and 100% had the right sign. So rev-vdW-DF2 missed our pass mark (0.2 eV and 25%, with differences under 50% off and 85% right in sign). Trends between faces are barely tested. No measured case had a halogen, a precursor or a large ligand, or was on Mo or a compound."], "this_network": {"fragments": 87, "steps": {"with a saddle": 114, "with an estimated top": 2}, "layers": 13}, "how_steps_are_given": "Each functional's list is the reaction energy and the barrier (electronic, in eV), and log10 of the rate constant per second at 200, 300 and 400 °C. All are for the bare face, and count from reactants that lie apart, so crowding changes them. A rate is the constant times each reactant's coverage, and a landing's is for one site at its dose's pressure. The bonds and the prefactor are rev-vdW-DF2's, and the prefactor goes with the electronic barrier at 300 °C. The lists of fastest steps rank only scissions, chosen transfers and desorption, and not additions or most other reverse steps, which may be faster.", "cycle": {"simulation": "rev-vdW-DF2's at 350 °C", "outcome": "self-limited growth", "its last cycle's balance for each Rh atom, to two figures, without traces but with side reactions, which an endless supply of gas can make huge": "Rh(EtCp)(chd)(g) + 7.6 H2(g) + 0.88 NH3(g) → Rh(s) + 0.91 C6H6(g) + 0.11 C2H4(g) + 0.11 HCN(g) + 0.39 N2(g) + 7.2 CH4(g)", "route": "One closed route along that cycle's net flows, for one unit of Rh. Others run beside it, so its net reaction needn't be the balance. On balance this route takes up no NH3.", "net": {"reaction": "Rh(EtCp)(chd)(g) + 35/2 H2(g) → Rh(s) + 13 CH4(g)", "electronic energy, and free energy at 200, 300 and 400 °C with each gas at 1 bar, in eV": {"rev-vdW-DF2": [-13.71, -8.89, -8.41, -7.87], "r²SCAN+rVV10": [-15.4, -10.57, -10.09, -9.55], "optB88-vdW": [-13.72, -8.89, -8.41, -7.87], "RPBE": [-15.45, -10.63, -10.15, -9.61]}, "agreement": "The functionals agree on the sign at 300 °C, where they differ by up to 1.74 eV, or 19% of its mean size.", "by_other_methods": {"about": "Enthalpy at 298 K, partly from measurement. The gases and the solid's free atoms are in each method, in Gaussians, with rev-vdW-DF2's vibrations. The atoms condense by their elements' measured enthalpies of sublimation (CRC Handbook, 2000), and a compound forms from its elements in rev-vdW-DF2. It has no spin–orbit coupling, whose lowering of a heavy atom would put deposition further downhill. No rate or simulation uses it. Against the tabulated enthalpies of 12 reductions of gaseous halides and oxides by H₂, the mean absolute error was 0.46 eV (20% of the mean size) in ωB97M-V, 0.55 (23%) in ωB97M(2) and 0.35 (15%) in CCSD(T). So ωB97M-V missed our pass mark (0.5 eV and 15%). On the 26 reactions by which the slabs' methods were checked, the mean absolute error was 0.72 eV (21% of the mean size) in ωB97M-V, 0.85 (25%) in ωB97M(2) and 0.32 (9.4%) in CCSD(T). On the 3 that burn ligands, the mean absolute error was 1.68 eV (2.7% of the mean size) in ωB97M-V, 1.68 (2.7%) in ωB97M(2) and 0.32 (2.1%) in CCSD(T) (on the 1 that gave a value). No scored case had Rh or Ir.", "enthalpy_at_25_°C_eV": {"CCSD(T)": -12.06, "ωB97M-V": -13.0, "ωB97M(2)": -12.22}}}, "doses": [{"dose": "Rh(EtCp)(chd)", "sum": "Rh(EtCp)(chd)(g) → Rh(s) + 5/3 CCHCHC(C)CHC* + 1/3 CCHCHC* + 17/3 H2(g)", "steps": [{"step": "Rh(EtCp)(chd)(g) → Rh(EtCp)(chd)*", "rev-vdW-DF2": [-1.5, 0.0, 3.7, 3.6, 3.6], "r²SCAN+rVV10": [-1.91, 0.0, 3.7, 3.6, 3.6], "optB88-vdW": [-1.52, 0.0, 3.7, 3.6, 3.6], "RPBE": [0.54, 0.54, -6.9, -5.8, -5.0]}, {"step": "Rh(EtCp)(chd)* → Rh(cyclo[C(CHCH3)CHCHCHCH])(chd)* + H*", "rev-vdW-DF2": [-2.14, 0.36, 10.4, 10.8, 11.2], "r²SCAN+rVV10": [-2.43, 0.32, 10.8, 11.2, 11.5], "optB88-vdW": [-2.07, 0.45, 9.4, 10.1, 10.5], "RPBE": [-0.86, 0.55, 8.3, 9.1, 9.7], "bonds_at_the_saddle": "C–H 1.43 Å", "log10_prefactor": 14.0}, {"step": "Rh(cyclo[C(CHCH3)CHCHCHCH])(chd)* → Rh(chd)* + cyclo[C(CHCH3)CHCHCHCH]*", "rev-vdW-DF2": [-0.38, 6.9, 8.1, 8.9], "r²SCAN+rVV10": [-0.34, 0.6, 6.9, 8.1, 8.9], "optB88-vdW": [-0.37, 0.62, 6.8, 8.0, 8.8], "RPBE": [-1.04, 0.57, 7.3, 8.4, 9.1], "bonds_at_the_saddle": "Rh–C 3.06 Å", "log10_prefactor": 13.4}, {"step": "Rh(chd)* → Rh(cyclo[CH2CHCHCHCHCH])* + H*", "rev-vdW-DF2": [-0.45, 0.58, 6.8, 7.7, 8.3], "r²SCAN+rVV10": [-0.64, 0.51, 7.5, 8.3, 8.8], "optB88-vdW": [-0.33, 0.63, 6.2, 7.2, 7.9], "RPBE": [0.3, 1.04, 1.8, 3.5, 4.8], "bonds_at_the_saddle": "C–H 1.18 Å", "log10_prefactor": 12.7}, {"step": "Rh(cyclo[CH2CHCHCHCHCH])* → Rh* + cyclo[CH2CHCHCHCHCH]*", "note": "Its top is the highest of several saddles.", "rev-vdW-DF2": [-0.04, 0.8, 4.4, 5.8, 6.9], "r²SCAN+rVV10": [-0.05, 0.88, 3.5, 5.1, 6.2], "optB88-vdW": [-0.01, 0.79, 4.4, 5.9, 6.9], "RPBE": [0.1, 0.73, 5.1, 6.4, 7.3], "bonds_at_the_saddle": "Rh–C 2.10 Å", "log10_prefactor": 12.8}, {"step": "cyclo[C(CHCH3)CHCHCHCH]* → cyclo[C(CHCH2)CHCHCHCH]* + H*", "rev-vdW-DF2": [-0.15, 0.6, 7.4, 8.3, 9.0], "r²SCAN+rVV10": [-0.24, 0.57, 7.7, 8.6, 9.2], "optB88-vdW": [-0.04, 0.71, 6.2, 7.4, 8.2], "RPBE": [0.04, 0.75, 5.9, 7.1, 7.9], "bonds_at_the_saddle": "C–H 1.34 Å", "log10_prefactor": 13.6}, {"step": "cyclo[C(CHCH2)CHCHCHCH]* → cyclo[C(CHCH)CHCHCHCH]* + H*", "rev-vdW-DF2": [0.0, 0.54, 8.7, 9.5, 10.0], "r²SCAN+rVV10": [-0.07, 0.51, 9.0, 9.7, 10.2], "optB88-vdW": [0.11, 0.64, 7.6, 8.5, 9.2], "RPBE": [0.12, 0.66, 7.4, 8.4, 9.1], "bonds_at_the_saddle": "C–H 1.61 Å", "log10_prefactor": 14.2}, {"step": "cyclo[C(CHCH)CHCHCHCH]* → cyclo[C(CHC)CHCHCHCH]* + H*", "rev-vdW-DF2": [0.0, 0.55, 8.5, 9.3, 9.9], "r²SCAN+rVV10": [-0.05, 0.56, 8.4, 9.3, 9.9], "optB88-vdW": [0.05, 0.62, 7.8, 8.8, 9.4], "RPBE": [0.02, 0.59, 8.0, 9.0, 9.6], "bonds_at_the_saddle": "C–H 1.59 Å", "log10_prefactor": 14.2}, {"step": "cyclo[C(CHC)CHCHCHCH]* → CHCHCHC(CH)CHC*", "rev-vdW-DF2": [0.55, 1.17, 0.9, 3.0, 4.5], "r²SCAN+rVV10": [0.51, 1.19, 0.7, 2.8, 4.3], "optB88-vdW": [0.66, 1.26, -0.1, 2.2, 3.8], "RPBE": [0.67, 1.26, -0.1, 2.2, 3.8], "bonds_at_the_saddle": "C–C 1.99 Å", "log10_prefactor": 13.3}, {"step": "CHCHCHC(CH)CHC* → CCHCHC(CH)CHC* + H*", "rev-vdW-DF2": [-0.14, 0.44, 9.7, 10.4, 10.8], "r²SCAN+rVV10": [-0.21, 0.41, 10.0, 10.6, 11.0], "optB88-vdW": [-0.07, 0.51, 9.0, 9.8, 10.3], "RPBE": [-0.1, 0.49, 9.2, 9.9, 10.5], "bonds_at_the_saddle": "C–H 1.59 Å", "log10_prefactor": 14.2}, {"step": "cyclo[CH2CHCHCHCHCH]* → C6H6* + H*", "rev-vdW-DF2": [-0.6, 0.34, 10.4, 10.8, 11.2], "r²SCAN+rVV10": [-0.66, 0.33, 10.4, 10.9, 11.2], "optB88-vdW": [-0.53, 0.43, 9.5, 10.1, 10.5], "RPBE": [-0.47, 0.44, 9.3, 10.0, 10.4], "bonds_at_the_saddle": "C–H 1.51 Å", "log10_prefactor": 13.8}, {"step": "CCHCHC(CH)CHC* → CCHCHC(C)CHC* + H*", "rev-vdW-DF2": [-0.15, 0.42, 10.3, 10.9, 11.3], "r²SCAN+rVV10": [-0.17, 0.44, 10.0, 10.7, 11.1], "optB88-vdW": [-0.15, 0.42, 10.2, 10.8, 11.3], "RPBE": [-0.29, 0.3, 11.5, 11.9, 12.2], "bonds_at_the_saddle": "C–H 1.59 Å", "log10_prefactor": 14.6}, {"step": "C6H6* → cyclo[CCHCHCHCHCH]* + H*", "rev-vdW-DF2": [0.63, 1.13, 3.0, 4.9, 6.2], "r²SCAN+rVV10": [0.56, 1.11, 3.2, 5.1, 6.4], "optB88-vdW": [0.72, 1.22, 2.1, 4.1, 5.5], "RPBE": [0.7, 1.21, 2.2, 4.2, 5.6], "bonds_at_the_saddle": "C–H 1.72 Å", "log10_prefactor": 14.8}, {"step": "cyclo[CCHCHCHCHCH]* → cyclo[CCCHCHCHCH]* + H*", "rev-vdW-DF2": [0.38, 1.03, 4.0, 5.8, 7.1], "r²SCAN+rVV10": [0.47, 1.14, 2.8, 4.8, 6.2], "optB88-vdW": [0.28, 0.94, 5.0, 6.6, 7.8], "RPBE": [-0.12, 0.56, 9.0, 9.9, 10.6], "bonds_at_the_saddle": "C–H 1.47 Å", "log10_prefactor": 14.8}, {"step": "cyclo[CCCHCHCHCH]* → CCHCHCHCHC*", "rev-vdW-DF2": [-0.56, 0.77, 5.6, 6.9, 7.9], "r²SCAN+rVV10": [-0.77, 0.78, 5.4, 6.8, 7.8], "optB88-vdW": [-0.36, 0.84, 4.8, 6.3, 7.3], "RPBE": [-0.05, 0.8, 5.2, 6.6, 7.6], "bonds_at_the_saddle": "C–C 1.95 Å", "log10_prefactor": 13.7}, {"step": "CCHCHCHCHC* → CCHCHCCHC* + H*", "rev-vdW-DF2": [0.15, 0.88, 6.1, 7.5, 8.4], "r²SCAN+rVV10": [0.08, 0.96, 5.3, 6.8, 7.8], "optB88-vdW": [0.28, 0.93, 5.6, 7.1, 8.1], "RPBE": [0.29, 0.82, 6.7, 8.0, 8.9], "bonds_at_the_saddle": "C–H 1.54 Å", "log10_prefactor": 15.2}, {"step": "CCHCHCCHC* → CHCCHCHC* + C*", "times": "1/3", "rev-vdW-DF2": [0.24, 1.34, -0.4, 2.0, 3.8], "r²SCAN+rVV10": [0.23, 1.43, -1.3, 1.3, 3.1], "optB88-vdW": [0.16, 1.23, 0.8, 3.0, 4.6], "RPBE": [0.08, 1.16, 1.5, 3.6, 5.1], "bonds_at_the_saddle": "C–C 2.15 Å", "log10_prefactor": 13.8}, {"step": "CHCCHCHC* → CCHCHC* + CH*", "times": "1/3", "rev-vdW-DF2": [-0.42, 0.83, 4.2, 5.6, 6.7], "r²SCAN+rVV10": [0.8, 4.5, 5.9, 6.9], "optB88-vdW": [-0.27, 0.89, 3.6, 5.1, 6.3], "RPBE": [-0.22, 0.88, 3.6, 5.2, 6.3], "bonds_at_the_saddle": "C–C 2.35 Å", "log10_prefactor": 13.0}, {"step": "CH* → C* + H*", "times": "1/3", "rev-vdW-DF2": [0.28, 1.03, 3.5, 5.2, 6.4], "r²SCAN+rVV10": [0.17, 0.98, 3.9, 5.6, 6.8], "optB88-vdW": [0.35, 1.09, 2.8, 4.6, 5.9], "RPBE": [0.37, 1.1, 2.7, 4.5, 5.9], "bonds_at_the_saddle": "C–H 1.61 Å", "log10_prefactor": 14.2}, {"step": "CCHCHCCHC* + C* → CCHCHC(C)CHC*", "times": "2/3", "rev-vdW-DF2": [-0.17, 1.01, 2.2, 4.1, 5.4], "r²SCAN+rVV10": [0.02, 1.21, 0.1, 2.4, 4.0], "optB88-vdW": [-0.27, 0.92, 3.2, 4.9, 6.2], "RPBE": [-0.36, 0.86, 3.8, 5.4, 6.6], "bonds_at_the_saddle": "C–C 2.33 Å", "log10_prefactor": 13.0}, {"step": "2 H* → H2*, with no saddle by assumption", "times": "17/3", "note": "Many starts of H2* fell apart as they relaxed on the learned potential PET-MAD, so the simulation lets it split and rejoin with no saddle, beside any path that has one. DFT didn't test that.", "reaction_energy_eV": {"rev-vdW-DF2": 0.57, "r²SCAN+rVV10": 0.62, "optB88-vdW": 0.53, "RPBE": 0.53}}, {"step": "H2* → H2(g)", "times": "17/3", "rev-vdW-DF2": [0.47, 0.47, 9.4, 10.2, 10.7], "r²SCAN+rVV10": [0.65, 0.65, 7.4, 8.6, 9.3], "optB88-vdW": [0.39, 0.39, 10.3, 10.9, 11.3], "RPBE": [0.22, 0.22, 12.0, 12.3, 12.6], "log10_prefactor": 14.3}, {"step": "Rh* → Rh(s)", "reaction_energy_eV": {"rev-vdW-DF2": -1.55, "r²SCAN+rVV10": -1.62, "optB88-vdW": -1.47, "RPBE": -1.36}}]}, {"dose": "H2", "sum": "5/3 CCHCHC(C)CHC* + 1/3 CCHCHC* + 139/6 H2(g) → 13 CH4(g)", "steps": [{"step": "CCHCHC(C)CHC* → CCHCHCCHC* + C*", "times": "5/3", "rev-vdW-DF2": [0.17, 1.19, 0.7, 2.9, 4.4], "r²SCAN+rVV10": [-0.02, 1.19, 0.7, 2.8, 4.4], "optB88-vdW": [0.27, 1.19, 0.7, 2.9, 4.4], "RPBE": [0.36, 1.22, 0.4, 2.6, 4.1], "bonds_at_the_saddle": "C–C 2.33 Å", "log10_prefactor": 13.3}, {"step": "CCHCHCCHC* → CHCCHCHC* + C*", "times": "5/3", "values": "as above"}, {"step": "CHCCHCHC* → CCHCHC* + CH*", "times": "5/3", "values": "as above"}, {"step": "CCHCHC* → CHCHC* + C*", "times": "2", "rev-vdW-DF2": [0.54, 1.53, -2.7, 0.0, 2.0], "r²SCAN+rVV10": [0.39, 1.54, -2.8, 0.0, 1.9], "optB88-vdW": [0.56, 1.56, -3.1, -0.3, 1.7], "RPBE": [0.59, 1.58, -3.3, -0.4, 1.6], "bonds_at_the_saddle": "C–C 2.08 Å", "log10_prefactor": 13.5}, {"step": "CHCHC* → CHC* + CH*", "times": "2", "rev-vdW-DF2": [-0.07, 1.14, 2.0, 4.1, 5.5], "r²SCAN+rVV10": [-0.16, 1.19, 1.5, 3.6, 5.1], "optB88-vdW": [0.0, 1.17, 1.7, 3.8, 5.2], "RPBE": [-0.01, 1.18, 1.6, 3.7, 5.2], "bonds_at_the_saddle": "C–C 2.00 Å", "log10_prefactor": 14.1}, {"step": "H2(g) → H2*", "times": "139/6", "rev-vdW-DF2": [-0.47, 0.0, 5.8, 5.7, 5.7], "r²SCAN+rVV10": [-0.65, 0.0, 5.8, 5.7, 5.7], "optB88-vdW": [-0.39, 0.0, 5.8, 5.7, 5.7], "RPBE": [-0.22, 0.0, 5.8, 5.7, 5.7]}, {"step": "H2* → 2 H*", "times": "139/6", "rev-vdW-DF2": [-0.57, 0.02, 13.0, 13.1, 13.1], "r²SCAN+rVV10": [-0.62, 0.01, 13.0, 13.1, 13.1], "optB88-vdW": [-0.53, 0.04, 13.0, 13.1, 13.1], "RPBE": [-0.53, 0.03, 13.0, 13.1, 13.1], "bonds_at_the_saddle": "H–H 1.17 Å", "log10_prefactor": 13.3}, {"step": "CHC* + H* → C2H2*", "times": "2", "rev-vdW-DF2": [-0.27, 0.7, 6.0, 7.3, 8.3], "r²SCAN+rVV10": [-0.17, 0.75, 5.4, 6.8, 7.8], "optB88-vdW": [-0.4, 0.7, 6.0, 7.3, 8.3], "RPBE": [-0.39, 0.7, 6.0, 7.3, 8.2], "bonds_at_the_saddle": "C–H 1.61 Å", "log10_prefactor": 13.5}, {"step": "C2H2* → 2 CH*", "times": "2", "rev-vdW-DF2": [-0.46, 0.68, 6.0, 7.1, 8.0], "r²SCAN+rVV10": [-0.57, 0.65, 6.3, 7.4, 8.2], "optB88-vdW": [-0.4, 0.73, 5.4, 6.7, 7.6], "RPBE": [-0.4, 0.72, 5.5, 6.8, 7.7], "bonds_at_the_saddle": "C–C 2.31 Å", "log10_prefactor": 13.1}, {"step": "C* + H* → CH*", "times": "16/3", "rev-vdW-DF2": [-0.28, 0.74, 5.5, 6.9, 7.8], "r²SCAN+rVV10": [-0.17, 0.82, 4.7, 6.2, 7.3], "optB88-vdW": [-0.35, 0.74, 5.5, 6.9, 7.9], "RPBE": [-0.37, 0.73, 5.6, 7.0, 8.0], "bonds_at_the_saddle": "C–H 1.61 Å", "log10_prefactor": 13.4}, {"step": "CH* + H* → CH2*", "times": "13", "rev-vdW-DF2": [0.59, 0.64, 6.3, 7.5, 8.4], "r²SCAN+rVV10": [0.65, 0.69, 5.7, 7.1, 8.0], "optB88-vdW": [0.56, 0.64, 6.3, 7.6, 8.4], "RPBE": [0.55, 0.62, 6.6, 7.8, 8.6], "bonds_at_the_saddle": "C–H 1.44 Å", "log10_prefactor": 13.2}, {"step": "CH2* + H* → CH3*", "times": "13", "rev-vdW-DF2": [0.18, 0.59, 6.7, 7.9, 8.7], "r²SCAN+rVV10": [0.23, 0.64, 6.1, 7.4, 8.3], "optB88-vdW": [0.12, 0.58, 6.8, 7.9, 8.8], "RPBE": [0.14, 0.58, 6.8, 7.9, 8.8], "bonds_at_the_saddle": "C–H 1.58 Å", "log10_prefactor": 13.1}, {"step": "CH3* + H* → CH4*", "times": "13", "rev-vdW-DF2": [0.05, 0.67, 6.7, 8.0, 9.0], "r²SCAN+rVV10": [0.22, 0.79, 5.3, 6.9, 8.1], "optB88-vdW": [-0.15, 0.57, 7.7, 8.9, 9.8], "RPBE": [-0.47, 0.44, 9.0, 10.0, 10.7], "bonds_at_the_saddle": "C–H 1.55 Å", "log10_prefactor": 13.9}, {"step": "CH4* → CH4(g)", "times": "13", "rev-vdW-DF2": [0.14, 0.14, 11.2, 11.3, 11.3], "r²SCAN+rVV10": [0.21, 0.21, 10.6, 10.8, 10.9], "optB88-vdW": [0.19, 0.19, 10.8, 10.9, 11.0], "RPBE": [-0.11, 0.0, 13.0, 13.1, 13.1], "log10_prefactor": 12.6}]}]}, "competing_reactions": {"fastest_steps_of_each_reactant_and_ligand": {"Rh(EtCp)(chd)*": [{"step": "Rh(EtCp)(chd)* → Rh(cyclo[C(CHCH3)CHCHCHCH])(chd)* + H*", "values": "as above"}, {"step": "Rh(EtCp)(chd)* → Rh(chd)* + (EtCp)*", "note": "Its top isn't a converged saddle, but is held where a learned potential's was.", "rev-vdW-DF2": [-2.06, 0.37, 9.2, 9.7, 10.2], "r²SCAN+rVV10": [-2.21, 0.36, 9.2, 9.8, 10.2], "optB88-vdW": [-2.06, 0.36, 9.2, 9.8, 10.2], "RPBE": [-1.63, 0.64, 6.2, 7.3, 8.1], "log10_prefactor": 13.0}, {"step": "Rh(EtCp)(chd)* → Rh(cyclo[CH2CHCHCHCHCH])(EtCp)* + H*", "rev-vdW-DF2": [-2.26, 0.77, 6.1, 7.3, 8.2], "r²SCAN+rVV10": [-2.59, 0.81, 5.6, 6.9, 7.8], "optB88-vdW": [-2.11, 0.76, 6.1, 7.3, 8.2], "RPBE": [-0.92, 7.7, 8.7, 9.3], "bonds_at_the_saddle": "C–H 1.48 Å", "log10_prefactor": 14.0}, {"step": "Rh(EtCp)(chd)* → Rh(EtCp)(chd)(g)", "rev-vdW-DF2": [1.5, 1.5, 1.8, 4.5, 6.4], "r²SCAN+rVV10": [1.91, 1.91, -2.6, 0.9, 3.3], "optB88-vdW": [1.52, 1.52, 1.6, 4.4, 6.3], "RPBE": [-0.54, 0.0, 13.0, 13.1, 13.1], "log10_prefactor": 17.7}], "NH3*": [{"step": "NH3* → NH3(g)", "rev-vdW-DF2": [1.14, 1.14, 4.3, 6.2, 7.5], "r²SCAN+rVV10": [1.26, 1.26, 3.0, 5.1, 6.5], "optB88-vdW": [1.13, 1.13, 4.4, 6.2, 7.5], "RPBE": [0.59, 0.59, 10.1, 11.0, 11.6], "log10_prefactor": 16.2}, {"step": "NH3* + NH* → 2 NH2*", "rev-vdW-DF2": [0.42, 1.15, 1.4, 3.3, 4.6], "r²SCAN+rVV10": [0.39, 1.19, 1.0, 2.9, 4.3], "optB88-vdW": [0.41, 1.15, 1.4, 3.3, 4.6], "RPBE": [0.48, 1.18, 1.1, 3.1, 4.4], "bonds_at_the_saddle": "N–H 1.21 Å, H–N 1.38 Å", "log10_prefactor": 13.4}, {"step": "NH3* + N* → NH2* + NH*", "rev-vdW-DF2": [0.05, 1.18, 1.1, 3.0, 4.3], "r²SCAN+rVV10": [0.06, 1.26, 0.1, 2.2, 3.7], "optB88-vdW": [0.04, 1.16, 1.2, 3.1, 4.4], "RPBE": [0.16, 1.21, 0.7, 2.6, 4.0], "bonds_at_the_saddle": "N–H 1.15 Å, N–H 1.61 Å", "log10_prefactor": 13.3}, {"step": "NH3* → NH2* + H*", "rev-vdW-DF2": [0.13, 1.37, -0.7, 1.6, 3.2], "r²SCAN+rVV10": [0.05, 1.38, -0.8, 1.5, 3.1], "optB88-vdW": [0.19, 1.42, -1.3, 1.1, 2.7], "RPBE": [0.29, 1.52, -2.3, 0.2, 2.0], "bonds_at_the_saddle": "N–H 1.43 Å", "log10_prefactor": 13.6}], "H2*": [{"step": "H2* → 2 H*", "values": "as above"}, {"step": "H2* → H2(g)", "values": "as above"}], "(EtCp)*": [{"step": "(EtCp)* → cyclo[C(CHCH3)CHCHCHCH]* + H*", "rev-vdW-DF2": [-0.46, 0.34, 10.3, 10.8, 11.2], "r²SCAN+rVV10": [-0.56, 0.31, 10.7, 11.1, 11.4], "optB88-vdW": [-0.39, 0.43, 9.4, 10.1, 10.5], "RPBE": [-0.27, 0.48, 8.9, 9.7, 10.2], "bonds_at_the_saddle": "C–H 1.42 Å", "log10_prefactor": 13.8}], "chd*": [{"step": "chd* → cyclo[CH2CHCHCHCHCH]* + H*", "rev-vdW-DF2": [-0.62, 0.29, 10.2, 10.7, 11.1], "r²SCAN+rVV10": [-0.73, 0.28, 10.3, 10.8, 11.1], "optB88-vdW": [-0.52, 0.32, 9.9, 10.4, 10.8], "RPBE": [-0.45, 0.31, 10.0, 10.5, 10.9], "bonds_at_the_saddle": "C–H 1.14 Å", "log10_prefactor": 13.3}, {"step": "chd* → chd(g)", "rev-vdW-DF2": [2.4, 2.4, -7.2, -2.7, 0.4], "r²SCAN+rVV10": [2.81, 2.81, -11.5, -6.3, -2.7], "optB88-vdW": [2.3, 2.3, -6.1, -1.9, 1.1], "RPBE": [0.7, 0.7, 11.0, 12.2, 13.1], "log10_prefactor": 18.4}]}, "the_precursor_alone": {"about": "One dose and purge of the precursor on the clean face at 400 °C, in rev-vdW-DF2's simulation.", "gases_given_off_less_taken_up_per_nm2": {"H2(g)": 8.4, "Rh(EtCp)(chd)(g)": -1.6, "C6H6(g)": 0.23, "chd(g)": 0.022}, "left_on_each_nm2": {"CCHCHC(C)CHC*": 2.4, "CCHCHC*": 0.47}, "one_of_its_routes": "Rh(EtCp)(chd)(g) → Rh(s) + C6H6(g) + CCHCHC(C)CHC* + 4 H2(g)", "steps": [{"step": "Rh(EtCp)(chd)(g) → Rh(EtCp)(chd)*", "values": "as above"}, {"step": "Rh(EtCp)(chd)* → Rh(cyclo[C(CHCH3)CHCHCHCH])(chd)* + H*", "values": "as above"}, {"step": "Rh(cyclo[C(CHCH3)CHCHCHCH])(chd)* → Rh(chd)* + cyclo[C(CHCH3)CHCHCHCH]*", "values": "as above"}, {"step": "Rh(chd)* → Rh(cyclo[CH2CHCHCHCHCH])* + H*", "values": "as above"}, {"step": "Rh(cyclo[CH2CHCHCHCHCH])* → Rh* + cyclo[CH2CHCHCHCHCH]*", "values": "as above"}, {"step": "cyclo[C(CHCH3)CHCHCHCH]* → cyclo[C(CHCH2)CHCHCHCH]* + H*", "values": "as above"}, {"step": "cyclo[C(CHCH2)CHCHCHCH]* → cyclo[C(CHCH)CHCHCHCH]* + H*", "values": "as above"}, {"step": "cyclo[C(CHCH)CHCHCHCH]* → cyclo[C(CHC)CHCHCHCH]* + H*", "values": "as above"}, {"step": "cyclo[C(CHC)CHCHCHCH]* → CHCHCHC(CH)CHC*", "values": "as above"}, {"step": "CHCHCHC(CH)CHC* → CCHCHC(CH)CHC* + H*", "values": "as above"}, {"step": "cyclo[CH2CHCHCHCHCH]* → C6H6* + H*", "values": "as above"}, {"step": "CCHCHC(CH)CHC* → CCHCHC(C)CHC* + H*", "values": "as above"}, {"step": "C6H6* → C6H6(g)", "rev-vdW-DF2": [2.39, 2.39, -7.8, -3.4, -0.4], "r²SCAN+rVV10": [2.81, 2.81, -12.3, -7.1, -3.5], "optB88-vdW": [2.21, 2.21, -5.9, -1.8, 1.0], "RPBE": [11.1, 12.2, 13.0], "log10_prefactor": 17.6}, {"step": "2 H* → H2*, with no saddle by assumption", "times": "4", "values": "as above"}, {"step": "H2* → H2(g)", "times": "4", "values": "as above"}, {"step": "Rh* → Rh(s)", "values": "as above"}]}, "by_thermodynamics": {"about": "Each reactant's most favourable overall reaction by itself or with the film, whatever its rate, among the calculated solids and this network's gases, by rev-vdW-DF2's free energy at 300 °C.", "Rh(EtCp)(chd)": {"reaction": "Rh(EtCp)(chd)(g) → Rh(s) + 35/4 C(s) + 17/4 CH4(g)", "electronic energy, and free energy at 200, 300 and 400 °C with each gas at 1 bar, in eV": {"rev-vdW-DF2": [-5.1, -7.24, -7.64, -8.02], "r²SCAN+rVV10": [-5.25, -7.4, -7.79, -8.17], "optB88-vdW": [-5.29, -7.44, -7.83, -8.21], "RPBE": [-4.25, -6.39, -6.79, -7.17]}, "agreement": "The functionals agree on the sign at 300 °C, where they differ by up to 1.04 eV, or 14% of its mean size."}, "NH3": {"reaction": "NH3(g) → 3/2 H2(g) + 1/2 N2(g)", "electronic energy, and free energy at 200, 300 and 400 °C with each gas at 1 bar, in eV": {"rev-vdW-DF2": [0.84, -0.01, -0.12, -0.24], "r²SCAN+rVV10": [0.99, 0.14, 0.03, -0.09], "optB88-vdW": [0.77, -0.08, -0.19, -0.31], "RPBE": [0.8, -0.05, -0.16, -0.28]}, "agreement": "The functionals disagree on the sign at 300 °C, where they differ by up to 0.22 eV, or 176% of its mean size."}, "H2": "none"}, "decomposition_in_the_gas": {"method": "Single points in Gaussian bases in our DFT code, on PBE0-D3(BJ) structures, for the single steps that a search with the learned potential OrbMol-v2 found likeliest. Saddles have transition-state theory's rates, and bonds that break without one a ceiling, from rejoining at every collision. The rates are for 10 Pa of the vapour in 100 Pa of N2, and are forward ones alone, so less is lost where the products rejoin. Surfaces, chains and routes of several steps aren't counted, and can be far faster. Against 5 measured rates of silanes' and aluminium alkyls' eliminations at high pressure, the rates were off by a mean factor of 18.1 in ωB97M-V, 19.8 in PBE0-D3(BJ) and 86.0 in r²SCAN-D4. As free-energy barriers, in ωB97M-V, 8 differences between them of over 0.2 eV (0.68 on average) were 29% off, and 100% had the right sign. So ωB97M-V missed our pass mark (tenfold, with differences under 50% off and 85% right in sign). No transition metal's rate was checked, nor the slowing at low pressure. These rates aren't in the simulation.", "Rh(EtCp)(chd)": {"fastest_at_400_°C": "Rh(EtCp)(chd) → Rh(EtCp) + chd", "doubts": ["A cyclic diene can pass its hydrogens to the metal and on to another ligand, or lose them as H2, in several steps, which the total lacks.", "Some of these results are doubtful; see the notes after them."], "log10 of a ceiling on the calculated channels' forward rate per second at 200, 300 and 400 °C": {"ωB97M-V": [-13.1, -7.1, -2.9], "PBE0-D3(BJ)": [-15.3, -8.9, -4.4], "r²SCAN-D4": [-17.5, -10.7, -6.0], "ωB97M(2)": [-20.3, -13.0, -7.9], "CCSD(T)": [-18.8, -11.8, -6.9]}, "notes_on_the_results": {"doubts": ["The fastest channel, Rh(EtCp)(chd) → Rh(EtCp) + chd, needs a change of spin, so its real rate may be lower by many powers of ten.", "ωB97M-V's energy of Rh(EtCp)(chd) → Rh(EtCp) + chd is 52 kJ/mol below CCSD(T)'s 373 (both electronic), so the main value is unsure."]}}, "NH3": {"fastest_at_400_°C": "NH3 → NH2 + H", "log10 of a ceiling on the calculated channels' forward rate per second at 200, 300 and 400 °C": {"ωB97M-V": [-38.2, -29.6, -23.6], "PBE0-D3(BJ)": [-36.8, -28.6, -22.7], "r²SCAN-D4": [-36.3, -28.1, -22.3], "ωB97M(2)": [-38.4, -29.8, -23.8], "CCSD(T)": [-37.9, -29.4, -23.5]}}, "H2": {"fastest_at_400_°C": "H2 → 2 H", "log10 of a ceiling on the calculated channels' forward rate per second at 200, 300 and 400 °C": {"ωB97M-V": [-39.8, -31.6, -25.8], "PBE0-D3(BJ)": [-38.0, -30.1, -24.5], "r²SCAN-D4": [-39.4, -31.3, -25.6], "ωB97M(2)": [-39.8, -31.6, -25.8], "CCSD(T)": [-40.2, -31.9, -26.1]}}}}, "simulated_growth": {"about": "Simulated every 25 °C. Growth is the metal's atoms a nm² in the last cycle, and counts from 0.15. It's unlimited, as in chemical vapour deposition, if it's over 30 or if a dose of the precursor by itself still deposits over a quarter as much after 200 to 1,900 s of it, on the shared steps, which lack any traps or routes that this cycle's add. That deposit may then still be changing, by tenfold or more. What one reactant deposits otherwise is named at about that share, and etching is a net loss of the metal. Such rates assume an endless supply of gas. Self-limited growth needn't be saturated, since the cycle may clear the residues that stop a reactant by itself. A window is where growth is self-limited, the metal's share of the deposit is within 9 at.% of the film's, the precursor doesn't go on depositing with its residues, and no foreign solid is named. One is named only if it's favoured at the end of every dose (in unlimited growth, of the precursor's), among the elements and the incomplete set of compounds, nearly all binary, that were calculated. The face also has to hold over one atom a nm² of each of its foreign elements, even if only in whole ligands, so a solid may be favoured within a window too. Of several, the one that gains most for each of its atoms is named, though another may be more stable. All four functionals put every checked deposition from a halide, a carbonyl or RuO4 too far uphill, by about half of its enthalpy's mean size, so a lack of growth, or etching, may be false even where they agree.", "doubt": "The precursor's carbon has no sink in the model's main runs, so any that stays shuts the face, and limits the growth by assumption. A lack of deposition by the precursor alone, or a window's upper end, is therefore no sign that it's stable. In the other limit, if its carbon can also become graphite with no barrier, which may be too easy, the precursor alone first goes on depositing at 325 °C in rev-vdW-DF2. Only bare C atoms and chains become graphite, so any other fragments can jam the face, and delay that by over 100 K.", "rev-vdW-DF2": {"outcomes": {"50 to 175 °C": "no growth of Rh", "200 to 250 °C": "no growth of Rh, with solid C favoured", "275 °C": "self-limited growth, with solid C favoured", "300 to 650 °C": "self-limited growth"}, "°C": [100, 150, 200, 250, 300, 350, 400], "Rh in a cycle": [0, 0.017, 0.04, 0.048, 2.0, 1.7, 1.6], "Rh from the precursor alone, with no sink for its carbon": [0, 0, 0, 0, 0, 0, 0], "Rh from the precursor alone, if its residues can form solids, and its carbon graphite, with no barrier": [0, 0, 0, 0.007, 0, 3.3, 6.0], "still_changing_in_the_last_cycle": "250 °C", "C left in broken ligands by its first dose": [18, 18, 19, 19, 19, 19, 19], "at_250_°C_where_the_cycles_give_no_growth": {"left_on_each_nm2": {"CCHCHC*": 2.8, "N*": 1.3, "CCHCHC(C)CHC*": 0.77, "CCHCCHC*": 0.21}, "most_limiting_step": "CCHCHC(C)CHC* → CCHCHCCHC* + C*, in the dose and purge of H2. Its barrier on the bare face is 1.19 eV. Made ten times faster both ways, it raises the growth a few cycles later from 0.045 to 0.36, the most of 31 tried that pile up no residue. Over the last 20 of 200 more cycles the mean growth is 0.36 with that haste, and 0.013 without."}}, "r²SCAN+rVV10": {"outcomes": {"50 to 275 °C": "no growth of Rh", "300 to 650 °C": "self-limited growth"}, "°C": [100, 150, 200, 250, 300, 350, 400], "Rh in a cycle": [0, 0.018, 2.7, 2.5, 2.1], "Rh from the precursor alone, with no sink for its carbon": [0, 0, 0, 0, 0, 0, 0], "Rh from the precursor alone, if its residues can form solids, and its carbon graphite, with no barrier": [0, 0, 0, 0, 0.017, 3.3, 3.7], "still_changing_in_the_last_cycle": "250 °C", "C left in broken ligands by its first dose": [19, 20, 20, 20, 20, 20, 20], "at_275_°C_where_the_cycles_give_no_growth": {"left_on_each_nm2": {"CCHCHC*": 4.4, "N*": 0.62}, "most_limiting_step": "None was found within a few cycles, but making CHCCHC* → CCHC* + CH* ten times faster both ways helps later. Over the last 20 of 200 more cycles the mean growth is 0.0055 with that haste, and 0.0035 without. No other step was followed so long."}}, "optB88-vdW": {"outcomes": {"50 to 175 °C": "no growth of Rh", "200 to 225 °C": "no growth of Rh, with solid C favoured", "250 to 275 °C": "self-limited growth, with solid C favoured", "300 to 650 °C": "self-limited growth"}, "°C": [100, 150, 200, 250, 300, 350, 400], "Rh in a cycle": [0, 0.0093, 0.026, 0.33, 2.0, 1.7, 1.5], "Rh from the precursor alone, with no sink for its carbon": [0, 0, 0, 0, 0, 0, 0], "Rh from the precursor alone, if its residues can form solids, and its carbon graphite, with no barrier": [0, 0, 0, 0, 0, 3.4, 5.8], "C left in broken ligands by its first dose": [18, 18, 18, 18, 18, 18, 18], "at_225_°C_where_the_cycles_give_no_growth": {"left_on_each_nm2": {"CCHCHC(C)CHC*": 2.5, "N*": 1.3, "CCHCHC*": 0.12}, "most_limiting_step": "Rh(EtCp)(chd)* → Rh(cyclo[C(CHCH3)CHCHCHCH])(chd)* + H*, in the dose and purge of Rh(EtCp)(chd). Its barrier on the bare face is 0.45 eV. Made ten times faster both ways, it raises the growth a few cycles later from 0.036 to 0.097, the most of 25 tried that pile up no residue. Over the last 20 of 200 more cycles the mean growth is 0.091 with that haste, and 0.035 without."}}, "RPBE": {"outcomes": {"50 to 650 °C": "no growth of Rh"}, "°C": [100, 150, 200, 250, 300, 350, 400], "Rh in a cycle": [0, 0, 0, 0, 0, 0, 0], "Rh from the precursor alone, with no sink for its carbon": [0, 0, 0, 0, 0, 0, 0], "Rh from the precursor alone, if its residues can form solids, and its carbon graphite, with no barrier": [0, 0, 0, 0, 0, 0, 0], "C left in broken ligands by its first dose": [0, 0, 0, 0, 0, 0, 0], "at_400_°C_where_the_cycles_give_no_growth": {"left_on_each_nm2": {"N*": 1.5}, "most_limiting_step": "Rh(EtCp)(chd)* → Rh(cyclo[C(CHCH3)CHCHCHCH])(chd)* + H*, in the dose and purge of Rh(EtCp)(chd). Its barrier on the bare face is 0.55 eV. Made ten times faster both ways, it raises the growth a few cycles later from 1.8e-07 to 1.3e-06, the most of 46 tried that pile up no residue. Over the last 20 of 200 more cycles the mean growth is 1.3e-06 with that haste, and 1.8e-07 without."}}, "rev-vdW-DF2, if every adsorbate crowds every other": {"50 to 150 °C": "no growth of Rh", "175 to 250 °C": "no growth of Rh, with solid C favoured", "275 to 300 °C": "self-limited growth, with solid C favoured", "325 to 650 °C": "self-limited growth"}}, "one_simulated_cycle": {"about": "Cycle 3 of rev-vdW-DF2's simulation at 350 °C, on each nm². Only the largest amounts are given.", "doses": [{"dose": "Rh(EtCp)(chd)", "gases_given_off_less_taken_up": {"H2(g)": 8.8, "Rh(EtCp)(chd)(g)": -1.7, "C6H6(g)": 0.6, "chd(g)": 0.016}, "left_after_its_purge": {"CCHCHC(C)CHC*": 2.5, "N*": 1.3, "CCHCHC*": 0.38}}, {"dose": "NH3", "gases_given_off_less_taken_up": {"H2(g)": 8.8, "NH3(g)": -5.9, "N2(g)": 0.68, "HCN(g)": 0.12}, "left_after_its_purge": {"N*": 5.7, "CCHCHC(C)CHC*": 2.4, "CCHCHC*": 0.47}}, {"dose": "H2", "gases_given_off_less_taken_up": {"H2(g)": -31, "CH4(g)": 12, "NH3(g)": 4.4, "C6H6(g)": 0.96, "C2H4(g)": 0.19, "HCN(g)": 0.061}, "left_after_its_purge": {"N*": 1.3}}]}, "simulated_window_up_to_400_°C": {"rev-vdW-DF2": "300 to 400 °C", "r²SCAN+rVV10": "300 to 400 °C", "optB88-vdW": "300 to 400 °C", "RPBE": "none", "agreement": "The functionals disagree on whether there is one.", "rev-vdW-DF2, if every adsorbate crowds every other": "325 to 400 °C", "what the precursor's own deposition leaves of each window if its carbon can also become graphite with no barrier": {"rev-vdW-DF2": "300 °C", "r²SCAN+rVV10": "300 to 325 °C", "optB88-vdW": "300 °C"}, "caveat": "Within rev-vdW-DF2's window, a long dose of the precursor by itself favours solid C. It might go on decomposing on that solid, which the model can't show, so a real window may end far lower.", "solids_within_a_cycle": "At 350 °C rev-vdW-DF2 favours solid C after Rh(EtCp)(chd), by 0.81 eV an atom; and C after NH3, by 0.78 eV an atom. The model keeps such atoms on top, for another dose to remove, so a real film may be less pure, or that solid.", "self-limited growth, without the window's other conditions": {"rev-vdW-DF2": "275 to 400 °C", "r²SCAN+rVV10": "300 to 400 °C", "optB88-vdW": "250 to 400 °C", "RPBE": "none"}}}